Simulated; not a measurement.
{"formula": "C16H16CdN6O8", "space_group": "P-1", "property": "point defect", "of": {"defect": "H vacancy", "site": ["H", "2i", 0.4742, 0.7762, 0.7218]}, "method": {"name": "r²SCAN+rVV10 supercell at one k-point, searched from several starting structures in PBEsol, corrected for its size, and set against HSE06's band edges", "program": "VASP 6.6.1, with our DFT code for the band edges and the permittivity, and pydefect 0.10.1 for the correction"}, "notes": ["The remaining notes are on the crystal's structure and ground state.", "The gap in r²SCAN+rVV10 is typically 20 to 30% too narrow, by our tests."], "caution": "Some of these results are doubtful; see the notes after them.", "structure": {"cell": {"a": 7.107, "b": 7.577, "c": 8.949, "alpha": 80.71, "beta": 80.33, "gamma": 64.88}, "sites": [["Cd", "1a", 0, 0, 0], ["C", "2i", 0.0873, 0.6775, 0.7682], ["C", "2i", 0.1607, 0.4947, 0.7148], ["C", "2i", 0.2473, 0.5431, 0.9877], ["C", "2i", 0.281, 0.3303, 0.8052], ["C", "2i", 0.3243, 0.3564, 0.9441], ["C", "2i", 0.3537, 0.1215, 0.7753], ["C", "2i", 0.4598, 0.8347, 0.4795], ["C", "2i", 0.4625, 0.1524, 0.3756], ["O", "2i", 0.0204, 0.1733, 0.6005], ["O", "2i", 0.1983, 0.8523, 0.2036], ["O", "2i", 0.2729, 0.5787, 0.349], ["O", "2i", 0.3076, 0.0112, 0.8806], ["N", "2i", 0.1282, 0.7018, 0.9023], ["N", "2i", 0.1487, 0.7508, 0.3195], ["N", "2i", 0.4712, 0.0529, 0.648], ["H", "2i", 0.0069, 0.1903, 0.2983], ["H", "2i", 0.1215, 0.4843, 0.6057], ["H", "2i", 0.2818, 0.5677, 0.0938], ["H", "2i", 0.2889, 0.8986, 0.4939], ["H", "2i", 0.2918, 0.2234, 0.3859], ["H", "2i", 0.4195, 0.2319, 0.0163], ["H", "2i", 0.4742, 0.7762, 0.7218], ["H", "2i", 0.483, 0.3173, 0.5425]], "relaxed_in": "r²SCAN+rVV10", "starting_structure": "a measured one from the Crystallography Open Database"}, "values": {"stable_charges": null, "transition_levels": null, "formation_energy_with_fermi_level_at_valence_band_top_eV": null, "formation_energy_with_fermi_level_in_mid_gap_eV": null}, "ground_state": {"method": "r²SCAN+rVV10", "program": "our DFT code", "energy_above_hull_meV_per_atom": 371, "magnetic_order": "none"}, "notes_on_the_results": {"notes": ["Charges from +3 to −1 were calculated, in a supercell of 141 atoms whose images lie 10.8 Å apart. There, at one mean-value k-point, away from Γ, VASP relaxed ten defect structures with PBEsol, and then, with r²SCAN+rVV10, the best at each charge that the defect held. A relaxation stops, often at its first step in the second functional, once it is predicted to gain under 4 meV more in the first or 8 meV in the second, and that gain is counted. One that runs out of steps may have up to 50 meV left. The size correction (after Kumagai and Oba) uses a static permittivity of 3.4 to 4.9 by axis. Of two sites it is on the one that is lowest at a charge of +1, by 0.09 eV in PBEsol. Its other charges were started only there, and on another site its levels may differ. Of the eight sites that H has, only three were calculated.", "The band edges are HSE06's, by our DFT code, 4.3 eV apart. Aligned by the mean electrostatic potential, HSE06's valence-band top lies 0.68 eV below r²SCAN+rVV10's, and its conduction-band bottom 0.43 eV above r²SCAN+rVV10's, whose gap is 3.19 eV with the supercell's settings. Unless it is said below, a deep level stays put while those edges move, so its depth changes by that edge's shift.", "The defect's levels aren't settled, since at a charge of +3 a run didn't finish or didn't settle.", "The study goes on without counting those runs of the defect, so none of the numbers below is settled. That leaves no calculated state at a charge of +3, though one there may be stable. It may lie far lower, so any formation energy below may be far too high, and any charge beyond those that were calculated is a guess. As the Fermi level rises through the gap, the defect's charge goes from +1 to 0. (+1/0) lies 0.54 eV above the valence-band top and 3.75 eV below the conduction-band bottom.", "At a charge of +1, its nearest C (at first 1.09 Å away) moves about 0.6 Å outwards, and one C and one N have formed a bond of 1.55 Å. At a charge of 0, with one unpaired electron and 47% of the atoms' spin on one C, one H atom nearby moves 2.1 Å, into the empty site (so that the vacancy is then on that atom's site), and then has 1 C at 1.08 Å.", "Formation energy, not settled: 1.41 eV with the Fermi level in mid-gap (0.87 eV at the valence-band top and 1.41 eV at the conduction-band bottom), with a chemical potential, counted from the element at 0 K, of −0.58 eV for H, in equilibrium with elemental C and solid C₃H₆N₆. By these energies the crystal can't form from H₂, N₂ and O₂ at 1000 K and 1 bar (−0.71 eV for H, −1.03 eV for N and −1.10 eV for O), so, of the growths that its competing phases allow, the one that needs the least of those gases is taken, whether or not it is the best. Under the conditions that favour it least, it costs 0.13 eV more. These energies put the crystal 371 meV per atom above its competing phases of other formulas, so it is taken as level with them, which narrows the chemical potentials' range or fixes them.", "At a charge of +1 the defect can capture an electron from the conduction-band bottom, which frees 3.75 eV. Its luminescence isn't settled, since with the atoms held the charge of 0 didn't stay on the defect, so these numbers are only for information. The atoms then rearrange, by 7.6 amu^½ Å in mass-weighted distance, and give 2.62 eV to phonons, so the emission peaks at 1.13 eV. Of that relaxation, 0.15 eV is the correction for the cell's size, mostly for the ions' polarisation beyond it. The motion and its forces are only those within the cell. An atom moves by 1.5 Å or more, so that distance is too long if a like site lies nearer. By the forces that set off that motion, the phonons' mean energy is 47 meV, and so the Huang–Rhys factor is 56. That makes the band 0.83 eV wide at half its height in the cold, and 0.97 eV at 300 K. The two states' parabolas cross 0.12 eV up, which is the classical barrier to capture without light. Any error in HSE06's gap passes into these energies.", "At a charge of +3 at least one starting structure didn't settle, or rearranged the whole cell, and is left out. It didn't settle on every site, so a lower one may have been missed.", "At a charge of 0 the vacancy has moved from the site that is named to a neighbouring one, which may be of another kind. Only the nearest neighbours are listed, so longer bonds may be left out."], "on_the_method": {"known_error": "This sort of defect wasn't checked systematically, but donors' levels deeper than 0.1 eV were 0.4 eV from measured ones on average, and anion vacancies' 0.6 eV; formation energies were 0.5 eV off for Schottky and Frenkel pairs, nearly all in halides, and a like calculation of neutral oxygen vacancies was 0.8 eV off."}}, "run_times": {"this_property": ["Our DFT code, r²SCAN single point, 2 runs (47 atoms): 7 s (24 k-points) and 18 s (100 k-points) on 16 vCPUs (AMD EPYC).", "Our DFT code, r²SCAN single point with band energies, 2 runs (47 atoms, 24 k-points): 14 s (bands at 45 k-points) and 25 s (bands at 91 k-points) on 16 vCPUs (AMD EPYC).", "Our DFT code, HSE06 single point with band energies (47 atoms, 18 k-points, bands at 2 k-points): 3.6 min on 16 vCPUs (Intel Xeon).", "Our DFT code, r²SCAN single point with band energies (47 atoms, 48 k-points, bands at 4 k-points): 14 s on 16 vCPUs (Intel Xeon).", "Our DFT code, r²SCAN DFPT Γ-point phonons, permittivity and Born charges with their ground state (47 atoms, 24 k-points, further k-points of its own for the field's response): 3.1 min on 16 vCPUs (Intel Xeon).", "pydefect, finite-size charge corrections, 8 runs: 2 to 4 s each on 4 vCPUs, summing to 19 s.", "Its runs, timed or not, include those on the perfect crystal, and any on an element, but not those behind its hull of competing phases."]}}